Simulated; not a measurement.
{"formula": "MgPd2In4", "space_group": "R-3m", "property": "electric field gradients and quadrupole couplings", "method": {"name": "r²SCAN", "program": "dft", "known_error": "In our tests on 74 crystals, 83 quadrupole couplings of various elements lay typically 10% from the measured ones, and within 25% four times in five, though small ones can be far off."}, "notes": ["The gradients are for atoms at rest. Vzz is the tensor's principal value of largest size. A coupling is the size of eQVzz/h, for the isotope's tabulated quadrupole moment Q (Stone, IAEA, INDC(NDS)-0833, 2021). A site's number counts its element's sites in the structure's order.", "Spin–orbit coupling is left out, which can move the gradients at and beside In. In our tests it moved some heavy elements' by next to nothing, and Bi's in Bi₂Se₃ by over half."], "caution": "Some of these results are doubtful; see the notes after them.", "values": {"sites": {"Mg": {"Vzz_1e21_V_per_m2": -2.81, "asymmetry": 0.0, "isotope": "25Mg", "quadrupole_coupling_size_MHz": 13.5, "highest_NQR_line_MHz": 4.05}, "Pd": {"Vzz_1e21_V_per_m2": null}, "In1": {"Vzz_1e21_V_per_m2": 1.34, "asymmetry": 0.0, "Vzz_axis": "along c (towards a neighbouring Pd)", "isotope": "115In", "quadrupole_coupling_size_MHz": 25.0, "highest_NQR_line_MHz": 4.16}, "In2": {"Vzz_1e21_V_per_m2": 10.4, "asymmetry": 0.0, "Vzz_axis": "along c", "isotope": "115In", "quadrupole_coupling_size_MHz": 194, "highest_NQR_line_MHz": 32.3}}}, "structure": {"cell": {"a": 4.481, "c": 27.47}, "sites": [["Mg", "3a", 0, 0, 0], ["Pd", "6c", 0, 0, 0.0978], ["In", "6c", 0, 0, 0.1996], ["In", "6c", 0, 0, 0.3975]], "relaxed_in": "r²SCAN", "starting_structure": "a calculated one from the Alexandria database"}, "ground_state": {"method": "r²SCAN", "program": "dft", "energy_above_hull_meV_per_atom": 67, "magnetic_order": "none"}, "notes_on_the_results": {"notes": ["In 10²¹ V/m², Vzz comes out as +0.54 (asymmetry 0.00) at Pd. That isn't given as a value, since it changes much with the k-points.", "At In1, a coarser mesh of k-points changes the gradient by 10%.", "By Löwdin's projections, In1's p orbital along the axis of Vzz holds 0.64 electrons, and the two across it 0.65 each on average; In2's p orbital along the axis of Vzz holds 0.69 electrons, and the two across it 0.76 each on average. These counts move charge from anions to cations, so they compare only between sites with like neighbours, and to about 0.03 electron. In our tests an imbalance of under 0.2 electron followed the gradient poorly.", "At Mg, a coarser mesh of k-points may change the gradient by up to a quarter, or by 0.04 × 10²¹ V/m² where it is small."]}, "run_times": {"this_property": ["r²SCAN single point with electric field gradients (7 atoms, 2,700 k-points): 9 s on 16 vCPUs (AMD EPYC).", "r²SCAN single point with electric field gradients (7 atoms, 1,372 k-points): 19 s on 4 vCPUs (AMD EPYC).", "r²SCAN single point (7 atoms, 722 k-points): 15 s on 4 vCPUs (AMD EPYC).", "Together these used 4.7 vCPU-minutes."]}}